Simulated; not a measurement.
{"title": "B(CH₃)₃(g) → B(CH₃)₂* + CH₃*, at an atom of a step's edge and a top atom bonded to it (bare Si and bare C) on otherwise H-covered 4H-SiC(000-1) with bilayer steps", "sort": "dissociative adsorption", "process": "epitaxy on 4H-SiC from the vapour, or its doping, pretreatment or contamination", "equation": "B(CH₃)₃(g) → B(CH₃)₂* + CH₃*", "surface": "H-covered 4H-SiC(000-1) with bilayer steps: the face that ends in C, with a strip of the top bilayer, four zigzag chains wide, that runs along ⟨11-20⟩ and repeats every eight. The slab is two atomic layers thinner between the strips. The site is at the edge that ends in atoms with one dangling bond each. At the other edge, a top atom of Si is bonded to the lower terrace, and one of C bears two H. The terraces are far narrower than an off-axis wafer's, and only one of the polytype's two sorts of bilayer is on top. Each dangling bond bears H, except at the reacting site. The site is an atom of a step's edge and a top atom bonded to it (Si and C), which are bare. What it costs to uncover a site isn't counted. In the equation, * marks a group on the surface.", "molecules": ["trimethylborane"], "series": [{"series": "dissociative adsorption, as the site changes (reaction: B(CH₃)₃(g) → B(CH₃)₂* + CH₃*; crystal: 4H-SiC; face: (000-1) with bilayer steps; cover of the other sites: H)", "what_changes": "the site", "here": "at an atom of a step's edge and a top atom bonded to it (bare Si and bare C)"}, {"series": "dissociative adsorption, as the reaction changes (crystal: 4H-SiC; face: (000-1) with bilayer steps; cover of the other sites: H; at an atom of a step's edge and a top atom bonded to it (bare Si and bare C))", "what_changes": "the reaction", "here": "B(CH₃)₃(g) → B(CH₃)₂* + CH₃*"}, {"series": "dissociative adsorption, as the face changes (reaction: B(CH₃)₃(g) → B(CH₃)₂* + CH₃*; crystal: 4H-SiC; cover of the other sites: H; site: an atom of a step's edge and a top atom bonded to it)", "what_changes": "the face", "here": "(000-1) with bilayer steps, at an atom of a step's edge and a top atom bonded to it (bare Si and bare C)"}], "method": {"slab": "The slab has 6 atomic layers, and was built at the bulk's r²SCAN+rVV10 lattice constants. Its lowest two layers are held, as is the underside's ending of H. The top's reconstruction and cover were chosen, and weren't tested against others. For this record DFT relaxed all but the 96 held atoms of the slab's 230 (Si₈₀C₈₀H₇₀), in a periodic cell of 12.30 by 21.30 Å at 90° (2.62 nm²) that is 25 Å high.", "dft": "Plane-wave PAW DFT in our DFT code, with a cutoff of 510 eV (around which the plane waves fade out), the single k-point (0.25, 0.25), Gaussian smearing of 0.02 eV and a dipole correction. Each gas is one molecule in a box, at the same cutoff. Structures were converged on r²SCAN+rVV10's own forces, to 0.03 eV/Å unless a doubt says otherwise, by our optimiser, in which a learned potential only chooses the next point. Each energy is then a single point with a search for lower electronic states, magnetic ones included. The values in HSE06-D3(BJ), rev-vdW-DF2, RPBE and ωB97M-V are such single points on r²SCAN+rVV10's structures, and not those methods' own minima or saddles. RPBE has no dispersion term, so can put a state that dispersion binds, as it does a large adsorbed molecule, far too high.", "search": "Paths were searched with the potential PET-MAD (PET-MAD-S 1.6, learned from r²SCAN without spin), with D3(BJ) added. From 2 choices of reacting atoms it relaxed 97 poses with the bonds half made, tried to climb from 7 of them to saddles, and drove the bonds from 10 other starts, and found 4 paths, repeats included. The choices were of these sorts: B(CH₃)₂ goes to the Si atom and CH₃ to the C atom; B(CH₃)₂ goes to the C atom and CH₃ to the Si atom. One of the lowest paths was then tried in DFT. A lower path, or another reaction altogether, may exist. Any barrier between the gas and the path's start wasn't searched for in DFT."}, "known_errors": ["This sort of step missed our check against measurements. Against 3 measured activation energies of hydrides' and HCl's sticking on Si(001) and Ge(001), with zero-point terms added and the lowest of our mechanisms for each, r²SCAN+rVV10 was off by 0.33 eV on average (98% of their mean size), and too low in each. On the same structures the error was 0.26 eV (77%) in HSE06-D3(BJ), 0.21 eV (62%) in rev-vdW-DF2, 0.19 eV (57%) in RPBE. An apparent activation energy of sticking is only a rough measure of the saddle's energy from the gas.", "In 94 random steps of this kind, a second search with two to four times the tries found a path more than 0.1 eV lower, or one with no barrier, in 6, where barriers averaged 1.0 eV. Six slower ones hadn't ended, and neither search can find a mechanism that wasn't among its routes.", "On our structures, mostly of non-metals, VASP's single points repeated 133 of r²SCAN+rVV10's barriers to 0.008 eV on average (1% of their mean size), and 159 reaction energies to 0.012 eV (1%). A finer k-mesh moved such values by under 0.01 eV on average (under 1%), and by 0.17 eV at most.", "Energies are electronic ones, extrapolated to no smearing, with no zero-point, thermal or entropy terms and no spin–orbit coupling. They hold for this slab and coverage, and the slab's size wasn't varied for this case."], "reacting_bonds": {"site_and_mechanism": "B(CH₃)₂ goes to the C atom and CH₃ to the Si atom", "bonds_to_form": ["B231–C2", "C232–Si19"], "bonds_to_break": ["B231–C232"]}, "outcome": "No barrier was found along this path. DFT followed it downhill to the reacted state. It starts 0.35 eV below the reactants apart, with the gas's nearest atom 2.4 Å from one of the surface's. That took a rough scan of the bonds' lengths out of a shallow minimum, which rose by no more than 0.02 eV. The gas can also stay whole, as the adsorbed complex, and the barrier from that is unknown.", "values": [{"quantity": "barrier from the path's start to its end", "definition": "No saddle was found, in r²SCAN+rVV10. The other methods didn't test that.", "eV": {"r²SCAN+rVV10": 0.0}}, {"quantity": "adsorption energy", "definition": "The energy of the adsorbed complex less that of the reactants apart. It's negative where the gas binds, before it reacts. Only places near the reacting sites were searched.", "eV": {"r²SCAN+rVV10": -0.95, "HSE06-D3(BJ)": -1.09, "rev-vdW-DF2": -0.97, "RPBE": 0.02, "ωB97M-V": -1.07}, "agreement": "The slab's 4 methods with dispersion agree on the sign, and span 0.14 eV, or 15% of r²SCAN+rVV10's value."}, {"quantity": "reaction energy", "definition": "The energy of the path's end less that of the reactants apart. It's negative where the step releases energy. The product is the minimum in which this path ends, and may not be the lowest.", "eV": {"r²SCAN+rVV10": -2.86, "HSE06-D3(BJ)": -3.02, "rev-vdW-DF2": -2.71, "RPBE": -1.59, "ωB97M-V": -3.07}, "agreement": "The slab's 4 methods with dispersion agree on the sign, and span 0.36 eV, or 13% of r²SCAN+rVV10's value. RPBE, without dispersion, has the same sign as r²SCAN+rVV10."}], "states": {"about": "All of these are r²SCAN+rVV10's, unless a key names another method. An atom's number is its place in the cell, and a bonded neighbour is any atom within about 1.3 times the sum of the covalent radii, which at a saddle can be a mere contact. Energies count from the surface before the step, with any arriving gas far away. Stiff vibrations are the harmonic ones above 1300 cm⁻¹, of the atoms around the reacting bonds alone. A slab's gap and edges are those of the whole thin slab at its k-points, surface states and underside included, so they aren't the material's own. Those points omit Γ, so they can overstate even the slab's gap, and serve only to compare states. Where a molecule has no bound empty level, its LUMO is a state of its box. The dipole is the whole cell's, and is positive where its positive end is on top.", "in_order": [{"state": "the surface before the step", "is": "a minimum", "bonded_neighbours_Å": {"C2": "Si19 1.74, Si18 1.82, Si22 1.85", "Si19": "C2 1.74, C3 1.83, C47 1.83"}, "bader_charges_e": {"C2": -2.78, "Si19": 2.72}, "gap_eV": {"r²SCAN+rVV10": 2.13, "HSE06-D3(BJ)": 2.8}, "band_edges_from_the_vacuum_eV": {"r²SCAN+rVV10": {"highest_filled": -4.41, "lowest_empty": -2.27}, "HSE06-D3(BJ)": {"highest_filled": -4.8, "lowest_empty": -2.0}}, "dipole_e_Å": 2.28}, {"state": "the arriving gas", "is": "a molecule of BC₃H₉", "lengths_Å": {"B231–C232": 1.57}, "stiff_vibrations_per_cm": [1317, 1442, 1470, 2993, 3061, 3101], "bonded_neighbours_Å": {"B231": "C240 1.57, C236 1.57, C232 1.57", "C232": "H234 1.09, H235 1.09, H233 1.10, B231 1.57"}, "bader_charges_e": {"B231": 2.08, "C232": -0.67}, "homo_lumo_gap_eV": {"r²SCAN+rVV10": 6.68, "HSE06-D3(BJ)": 7.56}}, {"state": "the adsorbed complex", "is": "a minimum off the path, the lowest that was found with the gas whole, which may lie at another site", "energy_eV": -0.95, "lengths_Å": {"B231–C232": 1.63, "B231–C2": 1.79, "B231–Si19": 2.86}, "stiff_vibrations_per_cm": [1476, 1483, 2969, 3031, 3040], "bonded_neighbours_Å": {"C2": "Si19 1.78, Si18 1.86, Si22 1.92, B231 1.79", "Si19": "C2 1.78, C3 1.81, C47 1.82", "B231": "C236 1.63, C232 1.63, C240 1.65, C2 1.79", "C232": "H235 1.10, H233 1.10, H234 1.10, B231 1.63"}, "bader_charges_e": {"C2": -2.73, "Si19": 2.75, "B231": 1.96, "C232": -0.52, "sum over the atoms from the gas": -0.15}, "gap_eV": {"r²SCAN+rVV10": 2.32, "HSE06-D3(BJ)": 2.99}, "dipole_e_Å": 1.61}, {"state": "the path's start", "is": "no minimum, but the point from which DFT's free relaxation began, as the potential's search placed it", "energy_eV": -0.35, "lengths_Å": {"B231–C2": 3.36, "C232–Si19": 3.93, "B231–C232": 1.57}}, {"state": "the path's end", "is": "a minimum", "energy_eV": -2.86, "lengths_Å": {"B231–C2": 1.57, "C232–Si19": 1.89, "B231–C232": 3.14}, "stiff_vibrations_per_cm": [1446, 1454, 3008, 3091, 3140], "bonded_neighbours_Å": {"C2": "B231 1.57, Si18 1.88, Si22 1.90, Si19 1.90", "Si19": "C3 1.87, C232 1.89, C2 1.90, C47 1.91", "B231": "C2 1.57, C236 1.58, C240 1.59", "C232": "H233 1.09, H235 1.09, H234 1.10, Si19 1.89"}, "bader_charges_e": {"C2": -2.83, "Si19": 2.88, "B231": 2.04, "C232": -0.72, "sum over the atoms from the gas": -0.08}, "gap_eV": {"r²SCAN+rVV10": 3.29, "HSE06-D3(BJ)": 3.9}, "dipole_e_Å": 2.45}]}, "structures": {"about": "Positions in Å of the reacting groups and the atoms that hold them, with the vacuum along +z. The slab is periodic in its plane, so two bonded atoms may be printed a cell apart. The minima and saddles are r²SCAN+rVV10's.", "the path's start": "C2 4.61 9.72 13.18; C3 7.69 9.72 13.12; Si18 3.11 8.88 12.54; Si19 6.09 9.19 12.43; Si22 4.61 11.48 12.58; C47 6.16 8.87 10.63; B231 5.00 8.95 16.42; C232 5.82 7.66 16.04; H233 6.86 7.84 15.76; H234 5.85 7.01 16.93; H235 5.33 7.07 15.27; C236 3.46 8.81 16.71; H237 3.36 8.62 17.79; H238 2.91 9.73 16.52; H239 2.97 7.98 16.20; C240 5.75 10.27 16.84; H241 6.15 10.10 17.85; H242 6.62 10.49 16.22; H243 5.12 11.15 16.89", "the path's end": "C2 4.58 9.74 13.23; C3 7.69 9.75 13.12; Si18 3.07 8.88 12.50; Si19 6.14 8.86 12.59; Si22 4.62 11.51 12.55; C47 6.14 8.86 10.68; B231 4.54 9.64 14.80; C232 6.13 7.23 13.56; H233 6.86 6.49 13.26; H234 6.38 7.53 14.58; H235 5.15 6.77 13.59; C236 3.64 8.61 15.60; H237 4.31 7.96 16.17; H238 3.07 9.15 16.36; H239 2.95 7.97 15.05; C240 5.39 10.56 15.77; H241 5.47 10.14 16.77; H242 6.39 10.83 15.42; H243 4.85 11.51 15.88"}, "run_times": ["relaxations with the learned potential PET-MAD and D3(BJ) (230 atoms): 66 s on 8 vCPUs (AMD EPYC).", "search for the step's paths with the learned potential PET-MAD and D3(BJ) (243 atoms): 7,079 s on 16 vCPUs (AMD EPYC).", "r²SCAN+rVV10 relaxation in our DFT code, with the learned potential PET-MAD choosing the steps, 3 runs (230 to 243 atoms): 123 to 496 s each on 16 vCPUs (AMD EPYC, Intel Xeon).", "r²SCAN+rVV10 single point in our DFT code, with a search for lower electronic states, 5 runs (230 to 243 atoms): 142 to 474 s each on 16 vCPUs (AMD EPYC, AMD EPYC 9755, Intel Xeon).", "r²SCAN+rVV10 relaxation of a molecule in our DFT code, with the learned potential PET-MAD choosing the steps (13 atoms): 23 s on 8 vCPUs (AMD EPYC).", "r²SCAN+rVV10 single point of a molecule in our DFT code, with a search for lower electronic states (13 atoms): 23 s on 8 vCPUs (AMD EPYC).", "r²SCAN+rVV10 search for saddles and their ends in our DFT code, with the learned potential PET-MAD choosing the steps (243 atoms): 2,776 s on 16 vCPUs (Intel Xeon).", "rev-vdW-DF2 single point of a molecule in our DFT code, with a search for lower electronic states (13 atoms): 14 s on 8 vCPUs (AMD EPYC).", "RPBE single point of a molecule in our DFT code, with a search for lower electronic states (13 atoms): 8 s on 8 vCPUs (AMD EPYC).", "HSE06-D3(BJ) single point of a molecule in our DFT code, with a search for lower electronic states (13 atoms): 18 s on 8 vCPUs (AMD EPYC).", "ωB97M-V single point of a molecule in our DFT code, with a search for lower electronic states (13 atoms): 80 s on 8 vCPUs (AMD EPYC).", "rev-vdW-DF2 single point in our DFT code, with a search for lower electronic states (230 atoms): 135 s on 16 vCPUs (AMD EPYC).", "RPBE single point in our DFT code, with a search for lower electronic states (230 atoms): 126 s on 16 vCPUs (Intel Xeon).", "HSE06-D3(BJ) single point in our DFT code, with a search for lower electronic states (230 atoms): 30 s on one H200.", "ωB97M-V single point in our DFT code, with a search for lower electronic states (230 atoms): 111 s on one H200.", "rev-vdW-DF2 single points on 2 structures in our DFT code, with a search for lower electronic states (243 atoms): 357 s on 16 vCPUs (Intel Xeon).", "RPBE single points on 2 structures in our DFT code, with a search for lower electronic states (243 atoms): 312 s on 16 vCPUs (Intel Xeon 6975P-C).", "HSE06-D3(BJ) single points on 2 structures in our DFT code, with a search for lower electronic states (243 atoms): 3,801 s on 16 vCPUs (AMD EPYC).", "a run of our DFT code that needed more memory (243 atoms): 1,171 s on 16 vCPUs (AMD EPYC).", "ωB97M-V single points on 2 structures in our DFT code, with a search for lower electronic states (243 atoms): 9,718 s on 32 vCPUs (AMD EPYC 9755).", "r²SCAN+rVV10 force constants by finite differences in our DFT code, 3 runs (230 to 243 atoms): 1,244 to 2,655 s each on 16 vCPUs (AMD EPYC, Intel Xeon).", "r²SCAN+rVV10 force constants by finite differences in our DFT code (13 atoms): 209 s on 8 vCPUs (AMD EPYC)."]}